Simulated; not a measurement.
{"series": "The resistance of the (11-26)[1-100] symmetric tilt boundary in hcp conductors", "what_changes": "the conductor, and with it any crystal structure and the boundary's lowest form, such as which element lies on its plane", "about": "These values are gathered from the members' own records, and the series may have further members that aren't given here. A pair of members is compared in the methods that have both. The methods disagree on it if two put it in opposite orders, each by more than any stated margin, and it's otherwise too close to tell if one is within that margin. Signs are counted likewise. A percentage is null where the mean size is within the margin. Agreement between methods doesn't show that they're right.", "quantities": [{"quantity": "the specific resistance at 300 K, in fΩ m²", "methods_and_checks": [{"for": ["Co (hcp)"], "about": "The resistance leaves out the perfect crystals' ballistic one. In a magnet each spin's resistance is found alone, and the two are combined in parallel. This method missed its lab check. As a share of what measured polycrystals show for each boundary crossed, which is itself uncertain by up to twofold, the median resistance of clean coincidence boundaries was about 90% in Al, 20% in Cu and 20% in Ni. Against less certain measurements it was about 50% in Au and 80% in Mo. Aluminium's coherent twin resisted 9 times as much as in its one measurement, in each of two programs. Earlier studies by this method missed too, as real boundaries in bulk metals resisted more than the calculated ones."}, {"for": ["Hf (hcp)", "Os (hcp)", "Re (hcp)"], "about": "Landauer transmission from plane-wave DFT, in r²SCAN, PBEsol, LAK (the meta-GGA of Lebeda, Aschebrock and Kümmel) and PBEsol+SOC (with spin–orbit coupling), across one flat, ordered boundary that r²SCAN relaxed from potentials' proposals. The resistance leaves out the perfect crystals' ballistic one. This method missed its lab check. As a share of what measured polycrystals show for each boundary crossed, which is itself uncertain by up to twofold, the median resistance of clean coincidence boundaries was about 90% in Al, 20% in Cu and 20% in Ni. Against less certain measurements it was about 50% in Au and 80% in Mo. Aluminium's coherent twin resisted 9 times as much as in its one measurement, in each of two programs. Earlier studies by this method missed too, as real boundaries in bulk metals resisted more than the calculated ones."}, {"for": ["Ru (hcp)", "Ti (hcp)", "Zr (hcp)"], "about": "Landauer transmission from plane-wave DFT, in r²SCAN, PBEsol and LAK (the meta-GGA of Lebeda, Aschebrock and Kümmel), across one flat, ordered boundary that r²SCAN relaxed from potentials' proposals. The resistance leaves out the perfect crystals' ballistic one. This method missed its lab check. As a share of what measured polycrystals show for each boundary crossed, which is itself uncertain by up to twofold, the median resistance of clean coincidence boundaries was about 90% in Al, 20% in Cu and 20% in Ni. Against less certain measurements it was about 50% in Au and 80% in Mo. Aluminium's coherent twin resisted 9 times as much as in its one measurement, in each of two programs. Earlier studies by this method missed too, as real boundaries in bulk metals resisted more than the calculated ones."}], "members": [{"member": "Co (hcp)"}, {"member": "Hf (hcp)", "note": "Few or none of the search's random starts led straight to this form, so a lower one may well exist.", "r²SCAN": 1.57, "PBEsol": 1.54, "LAK": 1.69, "PBEsol+SOC": 1.63}, {"member": "Os (hcp)", "note": "In the transmission's longer slab r²SCAN leaves a force of 0.25 eV/Å on a relaxed atom.", "r²SCAN": 0.768, "PBEsol": 0.759, "LAK": 0.804, "PBEsol+SOC": 0.823}, {"member": "Re (hcp)", "note": "In the transmission's longer slab r²SCAN leaves a force of 0.15 eV/Å on a relaxed atom.", "r²SCAN": 0.84, "PBEsol": 0.805, "LAK": 0.922, "PBEsol+SOC": 1.2}, {"member": "Ru (hcp)", "note": "In the transmission's longer slab r²SCAN leaves a force of 0.15 eV/Å on a relaxed atom.", "r²SCAN": 0.575, "PBEsol": 0.578, "LAK": 0.575}, {"member": "Ti (hcp)", "note": "Few or none of the search's random starts led straight to this form, so a lower one may well exist.", "r²SCAN": 1.54, "PBEsol": 1.52, "LAK": 1.61}, {"member": "Zr (hcp)", "note": "Few or none of the search's random starts led straight to this form, so a lower one may well exist. The bicrystal in which it was searched was distorted even in its grains' middles, so thicker grains may have another form.", "r²SCAN": 1.73, "PBEsol": 1.89, "LAK": 1.69}]}]}